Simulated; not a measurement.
{"formula": "CaZn6Si2", "space_group": "P4/mmm", "property": "relaxed structure and formation energy", "method": {"name": "r²SCAN", "program": "dft", "known_error": "On alloys and other crystals with few anions or none in our tests, it missed measured formation enthalpies by 0.05 eV per atom and volumes by 1.5% on average. Its competing phases and elements may have used any of our builds. Put on one zero, their energies agreed within 0.13 meV per atom in nine of ten, but about one magnetic run in fifty ended in another state."}, "notes": ["A learned potential took the relaxation's first steps, and DFT finished it. No distortion of lower symmetry was looked for, except any that an order of spins or orbitals brings, so the crystal may be unstable against one.", "The hull is built from a list of measured and predicted phases of these elements, in the same method. Most of those were relaxed by a learned potential and then loosely by DFT, which in a few left the potential's cell as it was.", "The states at the Fermi level are averaged over about 0.1 eV.", "A label such as Zn1 counts that element's sites, in the structure's order.", "The formation energy is relative to fcc Ca, hcp Zn and diamond Si.", "Our list of phases has no other structure of this formula, so none was compared."], "values": {"formation_energy_eV_per_atom": -0.143, "energy_above_hull_meV_per_atom": 91, "cohesive_energy_eV_per_atom": 2.39, "band_gap_eV": 0.0, "states_at_fermi_level_per_eV_per_atom": 0.24, "unenhanced_sommerfeld_coefficient_mJ_per_K2_per_mol_of_atoms": 0.56, "density_g_per_cm3": 5.55, "volume_Å3_per_atom": 16.24, "magnetic_order": "none", "dimensions_of_bonding": 3, "is_polar": false, "nearest_neighbours_Å": {"Si–Si": 2.41, "Zn–Si": 2.5, "Zn–Zn": 2.71, "Ca–Si": 3.1}, "neighbours": {"Ca": "8 Si at 3.10 Å and 8 Zn at 3.36 Å", "Zn1": "12 Zn (8 at 2.71 and 4 at 2.85 Å) [cuboctahedron]", "Zn2": "12 Zn (8 at 2.71 and 4 at 2.85 Å) [cuboctahedron]", "Zn3": "2 Si at 2.50 Å, 8 Zn (4 at 2.71 and 4 at 2.85 Å) and 2 Ca at 3.36 Å", "Si": "1 Si at 2.41 Å, 4 Zn at 2.50 Å and 4 Ca at 3.10 Å"}, "lowest_mixture_of_other_formulas": [{"formula": "Ca4Zn51", "space_group": "R-3", "share_of_atoms": 0.522, "formation_energy_eV_per_atom": -0.196, "structure_is_from": "the Materials Project"}, {"formula": "Ca2Zn5Si3", "space_group": "P4mm", "share_of_atoms": 0.366, "formation_energy_eV_per_atom": -0.361, "structure_is_by_analogy": true}, {"formula": "Si", "share_of_atoms": 0.113}], "energy_above_that_mixture_meV_per_atom": 91}, "structure": {"cell": {"a": 4.033, "c": 8.986}, "sites": [["Ca", "1a", 0, 0, 0], ["Zn", "1b", 0, 0, 0.5], ["Zn", "1d", 0.5, 0.5, 0.5], ["Zn", "4i", 0, 0.5, 0.2987], ["Si", "2h", 0.5, 0.5, 0.1342]], "relaxed_in": "r²SCAN", "before_relaxation": {"source": "a calculated one from the Alexandria database", "space_group": "P4/mmm", "cell": {"a": 4.094, "c": 9.048}, "sites": [["Ca", "1a", 0, 0, 0], ["Zn", "1b", 0, 0, 0.5], ["Zn", "1d", 0.5, 0.5, 0.5], ["Zn", "4i", 0, 0.5, 0.2977], ["Si", "2h", 0.5, 0.5, 0.1331]]}}, "notes_on_the_results": {"notes": ["No lower state came from starting with parallel spins."]}, "run_times": {"relaxation_and_ground_state": ["The learned potential PET-MAD, first guess at the structure, which DFT may not use (9 atoms): 15 s on 4 vCPUs (AMD EPYC).", "r²SCAN single point, 5 runs (9 atoms): from 8 s (216 k-points, light settings) to 12 s (576 k-points) on 4 vCPUs (AMD EPYC), summing to 50 s.", "r²SCAN relaxation (9 atoms, 256 k-points, 5 steps): 16 s on 4 vCPUs (AMD EPYC).", "r²SCAN relaxation (9 atoms, 576 k-points, 5 steps): 11 s on 16 vCPUs (AMD EPYC).", "r²SCAN single point with band energies (9 atoms, 294 k-points, bands at 148 k-points): 5 s on 16 vCPUs (AMD EPYC).", "Together these used 9.7 vCPU-minutes."]}}